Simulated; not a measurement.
{"formula": "Li2SrPaF8", "space_group": "I-4", "property": "electric field gradients and quadrupole couplings", "method": {"name": "r²SCAN", "program": "dft", "known_error": "In our tests on 74 crystals, none a known magnet or with a U, 83 quadrupole couplings lay typically 10% from the measured ones, but small ones can be far off, and in four salts with nearly degenerate d orbitals Fe's Mössbauer splittings were mostly 1.6 to 3 times too large."}, "notes": ["The gradients are for atoms at rest. Vzz is the tensor's principal value of largest size. A coupling is the size of eQVzz/h, for the isotope's tabulated quadrupole moment Q (Stone, IAEA, INDC(NDS)-0833, 2021). A site's number counts its element's sites in the structure's order.", "Spin–orbit coupling is left out, which can move the gradients at and beside Pa. In our tests it moved some heavy elements' by next to nothing, and Bi's in Bi₂Se₃ by over half.", "The gradients are those of the magnetic state, whose order, uneven filling of the orbitals or slight distortion can give a site a gradient or an asymmetry that the structure's symmetry forbids. Where it makes a site's atoms differ, the largest is given. An NQR line leaves out the hyperfine field of that order, which would split it.", "The remaining notes are on the crystal's structure and ground state.", "Few compounds of Pa have been made, so a missing competing phase is likelier than usual.", "A partly filled 5f shell has several states in r²SCAN, and a calculation can end in one that is up to 0.1 eV per atom above the lowest, with another gap and another ranking of the magnetic orders.", "r²SCAN puts the filled 5f levels of protactinium too high and the empty ones too low, so the real gap may be much wider than r²SCAN's, as it was by 1.5 to 2 eV in our tests of three dioxides.", "With spin–orbit coupling a gap in r²SCAN is usually too narrow, so it needn't be nearer the real one than the gap without.", "r²SCAN can choose the wrong magnetic order, or give one to a crystal that really has none."], "caution": "Some of these results are doubtful; see the notes after them.", "values": {"sites": {"Li1": {"Vzz_1e21_V_per_m2": 0.043, "asymmetry": 0.0, "Vzz_axis": "along c", "isotope": "7Li", "quadrupole_coupling_size_MHz": 0.042, "highest_NQR_line_MHz": 0.021}, "Li2": {"Vzz_1e21_V_per_m2": 0.143, "asymmetry": 0.0, "Vzz_axis": "along c", "isotope": "7Li", "quadrupole_coupling_size_MHz": 0.138, "highest_NQR_line_MHz": 0.069}, "Sr": {"Vzz_1e21_V_per_m2": -3.0, "asymmetry": 0.0, "isotope": "87Sr", "quadrupole_coupling_size_MHz": 22.1, "highest_NQR_line_MHz": 3.69}, "Pa": {"Vzz_1e21_V_per_m2": null}, "F1": {"Vzz_1e21_V_per_m2": 3.08, "asymmetry": 0.58}, "F2": {"Vzz_1e21_V_per_m2": 2.86, "asymmetry": 0.93}}}, "structure": {"cell": {"a": 5.289, "c": 11.462}, "sites": [["Li", "2a", 0, 0, 0], ["Li", "2c", 0, 0.5, 0.25], ["Sr", "2b", 0, 0, 0.5], ["Pa", "2d", 0, 0.5, 0.75], ["F", "8g", 0.1397, 0.2731, 0.9137], ["F", "8g", 0.1624, 0.7788, 0.3203]], "relaxed_in": "r²SCAN", "starting_structure": "a calculated one from the Alexandria database"}, "ground_state": {"method": "r²SCAN", "program": "dft", "energy_above_hull_meV_per_atom": 0, "magnetic_order": "ferromagnetic", "kind_of_order_is_decided_in_this_method": false}, "notes_on_the_results": {"notes": ["In 10²¹ V/m², Vzz comes out as −18.7 (asymmetry 0.00) at Pa. That isn't given as a value, since the f shell may be partly filled, and this calculation can't be relied on for which of its orbitals are filled.", "Where the asymmetry is near 1, Vzz's sign and axis say little.", "The remaining notes are on the crystal's structure and ground state.", "The ground state's moments on protactinium are the spins alone, without the orbital moments that spin–orbit coupling brings. The real moments on protactinium, and their order, may be quite different, or they may vanish.", "The magnetic order is undecided, since the lowest states are too close to rank with confidence."]}, "run_times": {"this_property": ["r²SCAN single point with electric field gradients (12 atoms, 256 k-points, spin-polarised): 68 s on 4 vCPUs (Intel Xeon)."]}}